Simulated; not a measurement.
{"formula": "BiRhO3", "space_group": "Pnma", "property": "relaxed structure and formation energy", "method": {"name": "r²SCAN", "program": "dft", "known_error": "On oxides and halides in our tests, it missed measured formation enthalpies by 0.07 eV per atom and volumes by 1% on average. Its competing phases and elements may have used one too. Put on one zero, their energies agreed within 0.13 meV per atom in nine of ten, but about one magnetic run in fifty ended in another state."}, "notes": ["A learned potential took the relaxation's first steps, and DFT finished it. No distortion of lower symmetry was looked for, except any that an order of spins or orbitals brings, so the crystal may be unstable against one.", "The values with spin–orbit coupling rest on a further run, with no atom moved. All the others leave it out. In our tests on four compounds of Pb, formation energies lay 0.12 eV per atom below measured enthalpies on average without the coupling, and 0.03 below with it.", "The hull is built from a list of measured and predicted phases of these elements, in the same method. Most of those were relaxed by a learned potential and then loosely by DFT, which in a few left the potential's cell as it was.", "In our tests the cohesive energies of 22 transition metals missed by 0.4 eV per atom on average, and a compound carries its elements' errors in proportion.", "Without spin–orbit coupling, which lowers free atoms of Tl, Pb, Bi and Po, the cohesive energy is too high.", "A label such as O1 counts that element's sites, in the structure's order.", "The formation energy is relative to rhombohedral Bi, fcc Rh and O₂ molecules.", "A real form can lie above another if it is made at high pressure or temperature. DFT can also misrank two forms, as r²SCAN puts rutile above anatase, and hcp Co above bcc."], "caution": "Some of these results are doubtful; see the notes after them.", "values": {"formation_energy_eV_per_atom": -1.073, "energy_above_hull_meV_per_atom": 26, "cohesive_energy_eV_per_atom": 4.32, "band_gap_eV": 0.64, "gap_is_direct": false, "least_direct_gap_eV": 0.9, "density_g_per_cm3": 9.82, "volume_Å3_per_atom": 12.17, "magnetic_order": "none", "formation_energy_with_spin_orbit_eV_per_atom": -0.978, "band_gap_with_spin_orbit_eV": 0.61, "least_direct_gap_with_spin_orbit_eV": 0.86, "dimensions_of_bonding": 3, "is_polar": false, "nearest_neighbours_Å": {"Rh–O": 2.05, "Bi–O": 2.22}, "neighbours": {"Bi": "8 O at 2.22 to 2.74 Å [1 more O at 3.29 Å]", "Rh": "6 O (2 at 2.05, 2 at 2.08 and 2 at 2.09 Å) [RhO₆ octahedron, angles 85 to 95°]", "O1": "2 Rh at 2.05 Å and 2 Bi at 2.22 and 2.42 Å", "O2": "2 Rh at 2.08 and 2.09 Å (144° apart) and 3 Bi (1 at 2.33, 1 at 2.59 and 1 at 2.74 Å)"}, "shortest_distances_of_other_pairs_Å": {"Bi–Rh": 3.21, "Bi–Bi": 3.86, "Rh–Rh": 3.88}, "lowest_mixture_of_other_formulas": [{"formula": "Bi12Rh12O41", "space_group": "Imm2", "share_of_atoms": 0.848, "formation_energy_eV_per_atom": -1.131, "structure_is_from": "the Materials Project"}, {"formula": "Bi2O3", "space_group": "P2_1/c", "share_of_atoms": 0.109, "formation_energy_eV_per_atom": -1.284, "structure_is_from": "the Materials Project"}, {"formula": "Rh", "share_of_atoms": 0.043}], "energy_above_that_mixture_meV_per_atom": 26}, "measured": ["Measured: band gap 1.3 eV (powder, diffuse reflectance)."], "structure": {"cell": {"a": 5.853, "b": 7.756, "c": 5.361}, "sites": [["Bi", "4c", 0.0632, 0.25, 0.4846], ["Rh", "4a", 0, 0, 0], ["O", "4c", 0.4589, 0.25, 0.618], ["O", "8d", 0.1865, 0.5428, 0.6723]], "relaxed_in": "r²SCAN", "before_relaxation": {"source": "a calculated one from the Materials Project", "space_group": "Pnma", "cell": {"a": 5.921, "b": 7.812, "c": 5.44}, "sites": [["Bi", "4c", 0.0667, 0.25, 0.4826], ["Rh", "4a", 0, 0, 0], ["O", "4c", 0.4539, 0.25, 0.6206], ["O", "8d", 0.1874, 0.5467, 0.6743]]}}, "notes_on_the_results": {"notes": ["With a gap as narrow as this crystal's, r²SCAN can put the wrong valley lowest, as it does in Ge.", "Through its 8 O, Bi shares faces with 2 Rh, edges with 4 Bi and 4 Rh, and corners with 6 Bi and 2 Rh. Through its 6 O, Rh shares faces with 2 Bi, edges with 4 Bi, and corners with 2 Bi and 6 Rh (Rh–O–Rh 142 to 144°).", "Another structure of this formula, one built by analogy with a form of CaRhO₃, in space group Cmcm, lies 25 meV per atom below the crystal. That structure has a formation energy of −1.098 eV per atom and 12.2 Å³ per atom, and is listed with 10 atoms in its primitive cell. On its own mesh of k-points, that structure's gap is 0.8 eV in r²SCAN (a full calculation, which looks between those k-points, may find it up to 1 eV narrower, or closed).", "The relaxed crystal is itself among the listed phases, one from the Materials Project, and the Materials Project or the COD lists a sample in its space group.", "No moments survive from a start with parallel spins.", "The band gap is indirect, from a point near k = (0.32, 0, 0.23) to a point near k = (0, 0.27, 0). The least direct gap lies at a point near k = (0.19, 0, 0.17). Here k is in the reciprocal axes of the conventional cell.", "Spin–orbit coupling changes the gap by at most a third, and on average narrows the direct gaps by under a third of the least one, so the bands are taken not to be inverted by it.", "In our tests on compounds of Rh, Ir, Pd, Pt or Au with oxygen or a halogen, so narrow a gap in r²SCAN was typically 45 to 65% narrower than HSE06's, which may itself be too wide."]}, "run_times": {"relaxation_and_ground_state": ["r²SCAN single point, 4 runs (20 atoms): from 11 s (36 k-points, spin-polarised) to 21 s (160 k-points) on 4 vCPUs (AMD EPYC), summing to 62 s.", "r²SCAN relaxation (20 atoms, 72 k-points, 7 steps): 11 s on 16 vCPUs (Intel Xeon).", "r²SCAN single point with band energies, 2 runs (20 atoms, 96 k-points): 6 s (bands at 27 k-points) and 12 s (bands at 118 k-points) on 16 vCPUs (AMD EPYC).", "r²SCAN single point with band energies (20 atoms, 96 k-points, bands at 17 k-points): 21 s on 4 vCPUs (AMD EPYC).", "r²SCAN+SOC single point with band energies, 2 runs (20 atoms, 72 k-points): 14 s (bands at 16 k-points) and 17 s (with a search for the band edges over many further k-points) on 16 vCPUs (AMD EPYC).", "Together these used 22 vCPU-minutes."]}}